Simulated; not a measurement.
{"formula": "Na3Tl(PO4)2", "space_group": "C2/m", "property": "Bader charges", "method": {"name": "r²SCAN, with Bader's analysis of the density", "program": "our DFT code", "known_error": "In our tests on over 100 crystals, our DFT code's and VASP's mean charges of an element differed by 0.01 e in the median, and by about 0.3 e at most, in perchlorates, where our DFT code's match a calculation with all the electrons."}, "notes": ["Sites are numbered by element in the order of the structure's list, and are given only where an element's atoms differ by 0.05 e or more.", "A Bader charge is not an oxidation state: in a salt it's usually smaller, and in an alloy it also counts how the atoms share the space.", "Our own script averages the atoms' charges, and gives any maximum of the density on a bond between two like atoms of a non-metal or metalloid to those atoms.", "The values leave out spin–orbit coupling.", "The remaining notes are on the crystal's structure and ground state.", "The gap in r²SCAN is typically 20 to 30% too narrow, by our tests."], "values": {"mean_charges_e": {"Na": 0.89, "Tl": 1.78, "P": 3.85, "O": -1.52}, "charges_of_unlike_sites_e": {"O1": -1.59, "O2": -1.48, "O3": -1.5}, "mean_basin_volumes_Å3": {"Na": 8.3, "Tl": 15.3, "P": 2.9, "O": 15.5}}, "structure": {"cell": {"a": 8.742, "b": 5.545, "c": 7.022, "beta": 90.67}, "sites": [["Na", "2a", 0, 0, 0], ["Na", "4i", 0.3122, 0, 0.2065], ["Tl", "2c", 0, 0, 0.5], ["P", "4i", 0.3465, 0, 0.7235], ["O", "4i", 0.2414, 0, 0.8925], ["O", "4i", 0.2565, 0, 0.5334], ["O", "8j", 0.0467, 0.2736, 0.2661]], "relaxed_in": "r²SCAN", "starting_structure": "a calculated one, made by putting other elements into a structure from the Materials Project or the Crystallography Open Database and relaxing it with the learned potential PET-OMat"}, "ground_state": {"method": "r²SCAN", "program": "our DFT code", "energy_above_hull_meV_per_atom": 0, "magnetic_order": "none"}, "run_times": {"this_property": ["Our DFT code, r²SCAN single point with Bader charges (14 atoms, 245 k-points): 41 s on 4 vCPUs (Intel Xeon)."]}}